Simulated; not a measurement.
{"material": "amorphous Ta₀.₇Er₀.₃O₂.₂ on 4H-SiC", "family": "amorphous insulators on GaN and silicon carbide", "design": {"channel": "4H-SiC", "host": "Ta", "guest": "Er", "share": 0.3, "nitrogen": 0}, "what": "one periodic stack of amorphous Ta₀.₇Er₀.₃O₂.₂ and 4H-SiC(0001), with two interfaces", "formula": "Er9Ta21C120H24O78Si120", "method": "Quenched from the melt with the learned potential PET-MAD, and partly relaxed in r²SCAN (our DFT code) with the channel's inner planes held. The barriers use this stack's line-up, HSE06 edges for the channel, and dielectric-dependent PBE0 edges for the vibrating glass. The channel is two mirrored halves, whose backs are capped with hydrogen and face each other across a gap.", "check_against_measurements": {"summary": "Barriers for holes were compared with 18 photoemission values from three groups, mostly of simple oxides on GaN. A change of insulator within one group's values was 0.63 eV off, against 1.03 eV for predicting no change, but among the metal oxides alone it was hardly better than predicting no change. Barriers for electrons failed the same check (1.6 eV off, no better than no change), and oxynitrides, the interface's own dipole and the other properties are unchecked.", "properties": {"barrier for holes": {"bar": "missed, with an error in a change of 0.63 eV, where 0.5 was allowed and predicting no change gives 1.03", "least_change_taken_as_resolved": "0.65 eV"}}, "failed": {"barrier for electrons": "an error in a change of 1.63 eV, against a bar of 0.50 and 1.60 for predicting no change"}}, "known_limit": "Against 12 measured cases on GaN and SiC, ten of this method's conduction edges were within about 0.8 eV, as often high as low. MgO's was about 3 eV too low, and that of an oxide of Al and Ti 1.5 eV too high. So a change in the barrier for electrons between insulators was no better than predicting none. Where our DFT code holds a lanthanide's 4f shell in the core, it uses pslibrary's PAW files with an added f projector. That projector was set by agreement with VASP, so a repeat in VASP isn't wholly independent.", "caveats": ["The learned potential treated Er as Y. DFT has Er with its 4f shell in the core, so the edges leave out any 4f levels.", "By our own rule, a cell is partly crystallised if its cations' strongest Bragg peak is over half a perfect crystal's. Glassy ones have 0.15 to 0.4 of it, and some lie between.", "The hybrid's gaps of these glasses can miss those of real films by about 2 eV either way. Silica's is 9.9 eV against a measured 8.9 (Afanas'ev and Stesmans, 2000), and MgO's barriers on GaN are 2.3 eV for holes and 0.1 for electrons, against a measured 1.2 and 2.8 (Supardan and colleagues, 2019)."], "quench_ps": 13.8, "partly_crystallised": false, "strongest_bragg_peak_of_the_cations": 0.274, "barriers_ev": {"electrons": -0.164, "holes": 2.622}, "r2scan_gap_at_one_k_point_ev": 2.199, "largest_force_left_ev_angstrom": 0.281, "structure_from_learned_potential": {"lattice_angstrom": [[9.228, 5.328, 0.0], [-9.228, 5.328, 0.0], [0.0, 0.0, 45.859]], "sites_fractional": [["Si", 0.9934, 0.499, 0.5981], ["Si", 0.167, 0.8372, 0.5971], ["Si", 0.9985, 0.0014, 0.5964], ["Si", 0.1642, 0.3396, 0.5977], ["Si", 0.3305, 0.6683, 0.5982], ["Si", 0.3318, 0.168, 0.5969], ["Si", 0.5015, 0.5026, 0.5991], ["Si", 0.6679, 0.8317, 0.5996], ["Si", 0.4994, 0.0002, 0.5967], ["Si", 0.6653, 0.3338, 0.597], ["Si", 0.8352, 0.6695, 0.5969], ["Si", 0.8295, 0.1678, 0.5995], ["C", 0.1636, 0.6668, 0.5847], ["C", 0.334, 0.0018, 0.5832], ["C", 0.1656, 0.1715, 0.5841], ["C", 0.3336, 0.5035, 0.5848], ["C", 0.4995, 0.8321, 0.5849], ["C", 0.4987, 0.3346, 0.5843], ["C", 0.6667, 0.668, 0.5838], ["C", 0.8308, 0.0014, 0.5849], ["C", 0.6651, 0.1664, 0.5839], ["C", 0.8314, 0.5003, 0.5834], ["C", 0.0019, 0.8366, 0.5831], ["C", 0.9955, 0.3335, 0.5843], ["Si", 0.1659, 0.6663, 0.543], ["Si", 0.3336, 0.0004, 0.5424], ["Si", 0.1664, 0.1679, 0.5428], ["Si", 0.3337, 0.501, 0.5432], ["Si", 0.5, 0.8325, 0.5431], ["Si", 0.4999, 0.3338, 0.543], ["Si", 0.6665, 0.6671, 0.5431], ["Si", 0.8325, 0.0001, 0.5433], ["Si", 0.6666, 0.1666, 0.5428], ["Si", 0.833, 0.4999, 0.5426], ["Si", 0.0003, 0.8338, 0.5424], ["Si", 0.9987, 0.3329, 0.5431], ["C", 0.1667, 0.5, 0.5291], ["C", 0.3333, 0.8333, 0.5291], ["C", 0.1667, 1.0, 0.5291], ["C", 0.3333, 0.3333, 0.5291], ["C", 0.5, 0.6667, 0.5291], ["C", 0.5, 0.1667, 0.5291], ["C", 0.6667, 0.5, 0.5291], ["C", 0.8333, 0.8333, 0.5291], ["C", 0.6667, 1.0, 0.5291], ["C", 0.8333, 0.3333, 0.5291], ["C", 0.0, 0.6667, 0.5291], ["C", 0.0, 0.1667, 0.5291], ["Si", 0.1667, 0.5, 0.4878], ["Si", 0.3333, 0.8333, 0.4878], ["Si", 0.1667, 1.0, 0.4878], ["Si", 0.3333, 0.3333, 0.4878], ["Si", 0.5, 0.6667, 0.4878], ["Si", 0.5, 0.1667, 0.4878], ["Si", 0.6667, 0.5, 0.4878], ["Si", 0.8333, 0.8333, 0.4878], ["Si", 0.6667, 1.0, 0.4878], ["Si", 0.8333, 0.3333, 0.4878], ["Si", 0.0, 0.6667, 0.4878], ["Si", 0.0, 0.1667, 0.4878], ["C", 0.1667, 0.6667, 0.474], ["C", 0.3333, 0.0, 0.474], ["C", 0.1667, 0.1667, 0.474], ["C", 0.3333, 0.5, 0.474], ["C", 0.5, 0.8333, 0.474], ["C", 0.5, 0.3333, 0.474], ["C", 0.6667, 0.6667, 0.474], ["C", 0.8333, 0.0, 0.474], ["C", 0.6667, 0.1667, 0.474], ["C", 0.8333, 0.5, 0.474], ["C", 0.0, 0.8333, 0.474], ["C", 0.0, 0.3333, 0.474], ["Si", 0.1667, 0.6667, 0.4329], ["Si", 0.3333, 0.0, 0.4329], ["Si", 0.1667, 0.1667, 0.4329], ["Si", 0.3333, 0.5, 0.4329], ["Si", 0.5, 0.8333, 0.4329], ["Si", 0.5, 0.3333, 0.4329], ["Si", 0.6667, 0.6667, 0.4329], ["Si", 0.8333, 0.0, 0.4329], ["Si", 0.6667, 0.1667, 0.4329], ["Si", 0.8333, 0.5, 0.4329], ["Si", 0.0, 0.8333, 0.4329], ["Si", 0.0, 0.3333, 0.4329], ["C", 1.0, 0.5, 0.4193], ["C", 0.1667, 0.8333, 0.4193], ["C", 0.0, 0.0, 0.4193], ["C", 0.1667, 0.3333, 0.4193], ["C", 0.3333, 0.6667, 0.4193], ["C", 0.3333, 0.1667, 0.4193], ["C", 0.5, 0.5, 0.4193], ["C", 0.6667, 0.8333, 0.4193], ["C", 0.5, 1.0, 0.4193], ["C", 0.6667, 0.3333, 0.4193], ["C", 0.8333, 0.6667, 0.4193], ["C", 0.8333, 0.1667, 0.4193], ["Si", 1.0, 0.5, 0.378], ["Si", 0.1667, 0.8333, 0.378], ["Si", 0.0, 0.0, 0.378], ["Si", 0.1667, 0.3333, 0.378], ["Si", 0.3333, 0.6667, 0.378], ["Si", 0.3333, 0.1667, 0.378], ["Si", 0.5, 0.5, 0.378], ["Si", 0.6667, 0.8333, 0.378], ["Si", 0.5, 1.0, 0.378], ["Si", 0.6667, 0.3333, 0.378], ["Si", 0.8333, 0.6667, 0.378], ["Si", 0.8333, 0.1667, 0.378], ["C", 0.1667, 0.6667, 0.3642], ["C", 0.3333, 0.0, 0.3642], ["C", 0.1667, 0.1667, 0.3642], ["C", 0.3333, 0.5, 0.3642], ["C", 0.5, 0.8333, 0.3642], ["C", 0.5, 0.3333, 0.3642], ["C", 0.6667, 0.6667, 0.3642], ["C", 0.8333, 0.0, 0.3642], ["C", 0.6667, 0.1667, 0.3642], ["C", 0.8333, 0.5, 0.3642], ["C", 0.0, 0.8333, 0.3642], ["C", 0.0, 0.3333, 0.3642], ["H", 0.1667, 0.6667, 0.3409], ["H", 0.3333, 0.0, 0.3409], ["H", 0.1667, 0.1667, 0.3409], ["H", 0.3333, 0.5, 0.3409], ["H", 0.5, 0.8333, 0.3409], ["H", 0.5, 0.3333, 0.3409], ["H", 0.6667, 0.6667, 0.3409], ["H", 0.8333, 0.0, 0.3409], ["H", 0.6667, 0.1667, 0.3409], ["H", 0.8333, 0.5, 0.3409], ["H", 0.0, 0.8333, 0.3409], ["H", 0.0, 0.3333, 0.3409], ["Si", 0.0037, 0.5054, 0.9999], ["Si", 0.1674, 0.8407, 0.9999], ["Si", 0.9991, 0.0029, 0.9998], ["Si", 0.1687, 0.3383, 0.9994], ["Si", 0.3331, 0.6697, 0.0009], ["Si", 0.3353, 0.1715, 0.9986], ["Si", 0.5013, 0.5037, 0.0025], ["Si", 0.6651, 0.834, 0.9992], ["Si", 0.5052, 0.0061, 0.9973], ["Si", 0.6674, 0.3396, 0.9989], ["Si", 0.8365, 0.6724, 0.0001], ["Si", 0.8383, 0.1783, 0.9979], ["C", 0.1685, 0.6732, 0.0132], ["C", 0.3367, 0.0046, 0.0124], ["C", 0.167, 0.1702, 0.0129], ["C", 0.3328, 0.5032, 0.0145], ["C", 0.5005, 0.8367, 0.013], ["C", 0.5004, 0.3362, 0.014], ["C", 0.6698, 0.6713, 0.0141], ["C", 0.8316, 0.0048, 0.0118], ["C", 0.6698, 0.1724, 0.0128], ["C", 0.8362, 0.5052, 0.0131], ["C", 0.0012, 0.8381, 0.0144], ["C", 0.0035, 0.3386, 0.0137], ["Si", 0.1669, 0.6679, 0.0548], ["Si", 0.3343, 0.001, 0.0541], ["Si", 0.1668, 0.1672, 0.0544], ["Si", 0.3326, 0.5001, 0.0553], ["Si", 0.5003, 0.8344, 0.0545], ["Si", 0.4999, 0.3331, 0.0548], ["Si", 0.6677, 0.6678, 0.0551], ["Si", 0.8327, 0.0011, 0.054], ["Si", 0.6673, 0.1675, 0.054], ["Si", 0.8337, 0.5006, 0.0545], ["Si", 0.0003, 0.8342, 0.055], ["Si", 0.0002, 0.3338, 0.0547], ["C", 0.1667, 0.5, 0.0685], ["C", 0.3333, 0.8333, 0.0685], ["C", 0.1667, 1.0, 0.0685], ["C", 0.3333, 0.3333, 0.0685], ["C", 0.5, 0.6667, 0.0685], ["C", 0.5, 0.1667, 0.0685], ["C", 0.6667, 0.5, 0.0685], ["C", 0.8333, 0.8333, 0.0685], ["C", 0.6667, 1.0, 0.0685], ["C", 0.8333, 0.3333, 0.0685], ["C", 0.0, 0.6667, 0.0685], ["C", 0.0, 0.1667, 0.0685], ["Si", 0.1667, 0.5, 0.1098], ["Si", 0.3333, 0.8333, 0.1098], ["Si", 0.1667, 1.0, 0.1098], ["Si", 0.3333, 0.3333, 0.1098], ["Si", 0.5, 0.6667, 0.1098], ["Si", 0.5, 0.1667, 0.1098], ["Si", 0.6667, 0.5, 0.1098], ["Si", 0.8333, 0.8333, 0.1098], ["Si", 0.6667, 1.0, 0.1098], ["Si", 0.8333, 0.3333, 0.1098], ["Si", 0.0, 0.6667, 0.1098], ["Si", 0.0, 0.1667, 0.1098], ["C", 0.1667, 0.6667, 0.1236], ["C", 0.3333, 0.0, 0.1236], ["C", 0.1667, 0.1667, 0.1236], ["C", 0.3333, 0.5, 0.1236], ["C", 0.5, 0.8333, 0.1236], ["C", 0.5, 0.3333, 0.1236], ["C", 0.6667, 0.6667, 0.1236], ["C", 0.8333, 0.0, 0.1236], ["C", 0.6667, 0.1667, 0.1236], ["C", 0.8333, 0.5, 0.1236], ["C", 0.0, 0.8333, 0.1236], ["C", 0.0, 0.3333, 0.1236], ["Si", 0.1667, 0.6667, 0.1647], ["Si", 0.3333, 0.0, 0.1647], ["Si", 0.1667, 0.1667, 0.1647], ["Si", 0.3333, 0.5, 0.1647], ["Si", 0.5, 0.8333, 0.1647], ["Si", 0.5, 0.3333, 0.1647], ["Si", 0.6667, 0.6667, 0.1647], ["Si", 0.8333, 0.0, 0.1647], ["Si", 0.6667, 0.1667, 0.1647], ["Si", 0.8333, 0.5, 0.1647], ["Si", 0.0, 0.8333, 0.1647], ["Si", 0.0, 0.3333, 0.1647], ["C", 1.0, 0.5, 0.1783], ["C", 0.1667, 0.8333, 0.1783], ["C", 0.0, 0.0, 0.1783], ["C", 0.1667, 0.3333, 0.1783], ["C", 0.3333, 0.6667, 0.1783], ["C", 0.3333, 0.1667, 0.1783], ["C", 0.5, 0.5, 0.1783], ["C", 0.6667, 0.8333, 0.1783], ["C", 0.5, 1.0, 0.1783], ["C", 0.6667, 0.3333, 0.1783], ["C", 0.8333, 0.6667, 0.1783], ["C", 0.8333, 0.1667, 0.1783], ["Si", 1.0, 0.5, 0.2196], ["Si", 0.1667, 0.8333, 0.2196], ["Si", 0.0, 0.0, 0.2196], ["Si", 0.1667, 0.3333, 0.2196], ["Si", 0.3333, 0.6667, 0.2196], ["Si", 0.3333, 0.1667, 0.2196], ["Si", 0.5, 0.5, 0.2196], ["Si", 0.6667, 0.8333, 0.2196], ["Si", 0.5, 1.0, 0.2196], ["Si", 0.6667, 0.3333, 0.2196], ["Si", 0.8333, 0.6667, 0.2196], ["Si", 0.8333, 0.1667, 0.2196], ["C", 0.1667, 0.6667, 0.2334], ["C", 0.3333, 0.0, 0.2334], ["C", 0.1667, 0.1667, 0.2334], ["C", 0.3333, 0.5, 0.2334], ["C", 0.5, 0.8333, 0.2334], ["C", 0.5, 0.3333, 0.2334], ["C", 0.6667, 0.6667, 0.2334], ["C", 0.8333, 0.0, 0.2334], ["C", 0.6667, 0.1667, 0.2334], ["C", 0.8333, 0.5, 0.2334], ["C", 0.0, 0.8333, 0.2334], ["C", 0.0, 0.3333, 0.2334], ["H", 0.1667, 0.6667, 0.2567], ["H", 0.3333, 0.0, 0.2567], ["H", 0.1667, 0.1667, 0.2567], ["H", 0.3333, 0.5, 0.2567], ["H", 0.5, 0.8333, 0.2567], ["H", 0.5, 0.3333, 0.2567], ["H", 0.6667, 0.6667, 0.2567], ["H", 0.8333, 0.0, 0.2567], ["H", 0.6667, 0.1667, 0.2567], ["H", 0.8333, 0.5, 0.2567], ["H", 0.0, 0.8333, 0.2567], ["H", 0.0, 0.3333, 0.2567], ["O", 0.6325, 0.9395, 0.7441], ["O", 0.0224, 0.5081, 0.9645], ["Ta", 0.482, 0.6545, 0.9427], ["Ta", 0.9998, 0.8374, 0.9402], ["Er", 0.7164, 0.9983, 0.6696], ["Er", 0.526, 0.0605, 0.7284], ["O", 0.7442, 0.5389, 0.8737], ["Er", 0.6428, 0.9928, 0.7968], ["O", 0.594, 0.9596, 0.8452], ["O", 0.077, 0.3839, 0.7386], ["O", 0.5534, 0.2077, 0.8241], ["Ta", 0.1581, 0.0286, 0.658], ["O", 0.5409, 0.4536, 0.8077], ["O", 0.4416, 0.4949, 0.916], ["O", 0.9385, 0.0379, 0.8615], ["O", 0.8164, 0.169, 0.6352], ["O", 0.2911, 0.9587, 0.8308], ["O", 0.8643, 0.7693, 0.8], ["O", 0.8934, 0.0993, 0.7007], ["O", 0.992, 0.9895, 0.9642], ["Ta", 0.9557, 0.9517, 0.826], ["O", 0.3338, 0.1791, 0.9634], ["O", 0.4072, 0.6148, 0.7361], ["O", 0.1963, 0.6181, 0.7818], ["O", 0.8256, 0.8218, 0.9109], ["O", 0.3463, 0.2097, 0.8668], ["O", 0.666, 0.77, 0.6989], ["O", 0.2959, 0.698, 0.8369], ["O", 0.0399, 0.2217, 0.9153], ["O", 0.3135, 0.1521, 0.6323], ["Er", 0.2918, 0.3245, 0.8299], ["O", 0.3115, 0.6745, 0.6358], ["O", 0.4866, 0.8947, 0.6893], ["Er", 0.2633, 0.2581, 0.9298], ["O", 0.8502, 0.6917, 0.9643], ["O", 0.8469, 0.6754, 0.6316], ["Er", 0.6709, 0.1973, 0.9351], ["O", 0.9871, 0.8152, 0.8514], ["O", 0.5091, 0.5085, 0.6341], ["O", 0.2968, 0.9831, 0.6805], ["O", 0.3678, 0.9171, 0.8817], ["O", 0.5567, 0.7436, 0.786], ["O", 0.6703, 0.1854, 0.689], ["Ta", 0.9188, 0.69, 0.7639], ["O", 0.6742, 0.8306, 0.6354], ["Ta", 0.6528, 0.6578, 0.8031], ["O", 0.7641, 0.4888, 0.6829], ["O", 0.8474, 0.0068, 0.8039], ["O", 0.5213, 0.0129, 0.9623], ["O", 0.7424, 0.0377, 0.9058], ["O", 0.1854, 0.8559, 0.6328], ["O", 0.0153, 0.7118, 0.9115], ["O", 0.8749, 0.3647, 0.9134], ["O", 0.4966, 0.5177, 0.9673], ["O", 0.4465, 0.2236, 0.7627], ["Ta", 0.942, 0.6533, 0.8741], ["O", 0.1709, 0.3464, 0.9632], ["O", 0.2784, 0.9365, 0.7337], ["Ta", 0.0764, 0.2467, 0.7085], ["O", 0.0057, 0.8654, 0.7405], ["O", 0.6796, 0.738, 0.8392], ["Ta", 0.0265, 0.3869, 0.9341], ["O", 0.0216, 0.8552, 0.6828], ["Ta", 0.4269, 0.0984, 0.8577], ["Ta", 0.2393, 0.5009, 0.7604], ["O", 0.5844, 0.1483, 0.8864], ["Er", 0.5924, 0.6159, 0.8805], ["Ta", 0.7897, 0.3507, 0.6658], ["O", 0.0965, 0.7933, 0.7868], ["O", 0.4916, 0.9823, 0.6329], ["Ta", 0.6053, 0.3076, 0.7876], ["O", 0.1356, 0.0842, 0.8106], ["O", 0.3364, 0.6602, 0.9641], ["Ta", 0.2032, 0.53, 0.8633], ["O", 0.5181, 0.7631, 0.9037], ["O", 0.7797, 0.493, 0.7786], ["O", 0.0078, 0.002, 0.6322], ["O", 0.0341, 0.563, 0.8576], ["O", 0.1142, 0.3574, 0.8446], ["O", 0.1486, 0.8436, 0.964], ["O", 0.6657, 0.3465, 0.9641], ["Ta", 0.2595, 0.7966, 0.8068], ["O", 0.2337, 0.4394, 0.6894], ["Ta", 0.557, 0.9432, 0.8841], ["Ta", 0.1163, 0.8053, 0.7107], ["O", 0.1809, 0.6928, 0.6836], ["Ta", 0.6057, 0.7552, 0.737], ["Ta", 0.3476, 0.8577, 0.6605], ["O", 1.0, 0.6307, 0.7331], ["Ta", 0.9188, 0.0244, 0.9018], ["O", 0.7185, 0.6778, 0.7547], ["O", 0.147, 0.1792, 0.7375], ["O", 0.1759, 0.5098, 0.9051], ["O", 0.6711, 0.1895, 0.7709], ["O", 0.9744, 0.3747, 0.6821], ["O", 0.3816, 0.5204, 0.8576], ["Er", 0.2029, 0.0566, 0.7641], ["O", 0.6735, 0.331, 0.6324], ["O", 0.9856, 0.4902, 0.6343], ["O", 0.4145, 0.9122, 0.7841], ["O", 0.8574, 0.2087, 0.9621], ["Er", 0.6878, 0.6345, 0.662], ["O", 0.0953, 0.0145, 0.9135], ["O", 0.2735, 0.3908, 0.7856], ["Ta", 0.1507, 0.4962, 0.6613], ["O", 0.1621, 0.3703, 0.6331], ["O", 0.1644, 0.1716, 0.6806], ["O", 0.6424, 0.8062, 0.9631]]}, "structure_after_r2scan": {"lattice_angstrom": [[9.228, 5.328, 0.0], [-9.228, 5.328, 0.0], [0.0, 0.0, 45.859]], "sites_fractional": [["Si", 0.9924, 0.4962, 0.598], ["Si", 0.1661, 0.835, 0.597], ["Si", 0.998, 0.9989, 0.5966], ["Si", 0.1643, 0.3377, 0.5973], ["Si", 0.3303, 0.6662, 0.5975], ["Si", 0.3312, 0.1658, 0.5971], ["Si", 0.5004, 0.4995, 0.5988], ["Si", 0.6668, 0.8287, 0.5995], ["Si", 0.4988, 0.9982, 0.5962], ["Si", 0.6641, 0.3307, 0.5969], ["Si", 0.8342, 0.6673, 0.5973], ["Si", 0.8283, 0.1643, 0.5995], ["C", 0.1625, 0.6646, 0.5848], ["C", 0.3332, 0.0, 0.5833], ["C", 0.165, 0.1693, 0.5843], ["C", 0.3334, 0.5016, 0.5845], ["C", 0.4993, 0.8305, 0.5847], ["C", 0.4978, 0.332, 0.5844], ["C", 0.666, 0.6656, 0.5839], ["C", 0.8306, 0.999, 0.5851], ["C", 0.6647, 0.1644, 0.5838], ["C", 0.8306, 0.4983, 0.5837], ["C", 0.0007, 0.8343, 0.5833], ["C", 0.9948, 0.331, 0.5844], ["Si", 0.1655, 0.6659, 0.5429], ["Si", 0.3335, 0.0002, 0.5424], ["Si", 0.1663, 0.1675, 0.5428], ["Si", 0.3338, 0.5007, 0.543], ["Si", 0.5001, 0.8321, 0.543], ["Si", 0.4997, 0.3332, 0.5429], ["Si", 0.6664, 0.6666, 0.543], ["Si", 0.8325, 0.9997, 0.5433], ["Si", 0.6665, 0.1662, 0.5427], ["Si", 0.8329, 0.4996, 0.5427], ["Si", 0.0001, 0.8334, 0.5425], ["Si", 0.9984, 0.3323, 0.543], ["C", 0.1667, 0.5, 0.5291], ["C", 0.3333, 0.8333, 0.5291], ["C", 0.1667, 1.0, 0.5291], ["C", 0.3333, 0.3333, 0.5291], ["C", 0.5, 0.6667, 0.5291], ["C", 0.5, 0.1667, 0.5291], ["C", 0.6667, 0.5, 0.5291], ["C", 0.8333, 0.8333, 0.5291], ["C", 0.6667, 1.0, 0.5291], ["C", 0.8333, 0.3333, 0.5291], ["C", 0.0, 0.6667, 0.5291], ["C", 0.0, 0.1667, 0.5291], ["Si", 0.1667, 0.5, 0.4878], ["Si", 0.3333, 0.8333, 0.4878], ["Si", 0.1667, 1.0, 0.4878], ["Si", 0.3333, 0.3333, 0.4878], ["Si", 0.5, 0.6667, 0.4878], ["Si", 0.5, 0.1667, 0.4878], ["Si", 0.6667, 0.5, 0.4878], ["Si", 0.8333, 0.8333, 0.4878], ["Si", 0.6667, 1.0, 0.4878], ["Si", 0.8333, 0.3333, 0.4878], ["Si", 0.0, 0.6667, 0.4878], ["Si", 0.0, 0.1667, 0.4878], ["C", 0.1667, 0.6667, 0.474], ["C", 0.3333, 0.0, 0.474], ["C", 0.1667, 0.1667, 0.474], ["C", 0.3333, 0.5, 0.474], ["C", 0.5, 0.8333, 0.474], ["C", 0.5, 0.3333, 0.474], ["C", 0.6667, 0.6667, 0.474], ["C", 0.8333, 0.0, 0.474], ["C", 0.6667, 0.1667, 0.474], ["C", 0.8333, 0.5, 0.474], ["C", 0.0, 0.8333, 0.474], ["C", 0.0, 0.3333, 0.474], ["Si", 0.1667, 0.6667, 0.4329], ["Si", 0.3333, 0.0, 0.4329], ["Si", 0.1667, 0.1667, 0.4329], ["Si", 0.3333, 0.5, 0.4329], ["Si", 0.5, 0.8333, 0.4329], ["Si", 0.5, 0.3333, 0.4329], ["Si", 0.6667, 0.6667, 0.4329], ["Si", 0.8333, 0.0, 0.4329], ["Si", 0.6667, 0.1667, 0.4329], ["Si", 0.8333, 0.5, 0.4329], ["Si", 0.0, 0.8333, 0.4329], ["Si", 0.0, 0.3333, 0.4329], ["C", 1.0, 0.5, 0.4193], ["C", 0.1667, 0.8333, 0.4193], ["C", 0.0, 0.0, 0.4193], ["C", 0.1667, 0.3333, 0.4193], ["C", 0.3333, 0.6667, 0.4193], ["C", 0.3333, 0.1667, 0.4193], ["C", 0.5, 0.5, 0.4193], ["C", 0.6667, 0.8333, 0.4193], ["C", 0.5, 1.0, 0.4193], ["C", 0.6667, 0.3333, 0.4193], ["C", 0.8333, 0.6667, 0.4193], ["C", 0.8333, 0.1667, 0.4193], ["Si", 1.0, 0.5, 0.378], ["Si", 0.1667, 0.8333, 0.378], ["Si", 0.0, 0.0, 0.378], ["Si", 0.1667, 0.3333, 0.378], ["Si", 0.3333, 0.6667, 0.378], ["Si", 0.3333, 0.1667, 0.378], ["Si", 0.5, 0.5, 0.378], ["Si", 0.6667, 0.8333, 0.378], ["Si", 0.5, 1.0, 0.378], ["Si", 0.6667, 0.3333, 0.378], ["Si", 0.8333, 0.6667, 0.378], ["Si", 0.8333, 0.1667, 0.378], ["C", 0.1667, 0.6667, 0.3642], ["C", 0.3333, 0.0, 0.3642], ["C", 0.1667, 0.1667, 0.3642], ["C", 0.3333, 0.5, 0.3642], ["C", 0.5, 0.8333, 0.3642], ["C", 0.5, 0.3333, 0.3642], ["C", 0.6667, 0.6667, 0.3642], ["C", 0.8333, 0.0, 0.3642], ["C", 0.6667, 0.1667, 0.3642], ["C", 0.8333, 0.5, 0.3642], ["C", 0.0, 0.8333, 0.3642], ["C", 0.0, 0.3333, 0.3642], ["H", 0.1667, 0.6667, 0.3409], ["H", 0.3333, 0.0, 0.3409], ["H", 0.1667, 0.1667, 0.3409], ["H", 0.3333, 0.5, 0.3409], ["H", 0.5, 0.8333, 0.3409], ["H", 0.5, 0.3333, 0.3409], ["H", 0.6667, 0.6667, 0.3409], ["H", 0.8333, 0.0, 0.3409], ["H", 0.6667, 0.1667, 0.3409], ["H", 0.8333, 0.5, 0.3409], ["H", 0.0, 0.8333, 0.3409], ["H", 0.0, 0.3333, 0.3409], ["Si", 0.0034, 0.5019, 0.0002], ["Si", 0.1691, 0.8373, 0.0003], ["Si", 0.0022, 0.0008, 0.0002], ["Si", 0.1672, 0.3343, 0.0003], ["Si", 0.3347, 0.6665, 0.0007], ["Si", 0.3366, 0.1685, 0.9995], ["Si", 0.5031, 0.5008, 0.0029], ["Si", 0.6649, 0.8302, 0.9991], ["Si", 0.5048, 0.0026, 0.9978], ["Si", 0.6671, 0.3352, 0.9986], ["Si", 0.8376, 0.6708, 0.0006], ["Si", 0.8359, 0.173, 0.9982], ["C", 0.1693, 0.6693, 0.013], ["C", 0.3374, 0.0016, 0.0128], ["C", 0.1681, 0.1682, 0.0135], ["C", 0.3336, 0.5003, 0.0143], ["C", 0.501, 0.834, 0.0129], ["C", 0.5021, 0.334, 0.0142], ["C", 0.6706, 0.6692, 0.0143], ["C", 0.8326, 0.0015, 0.0112], ["C", 0.6694, 0.169, 0.0129], ["C", 0.8358, 0.5021, 0.0127], ["C", 0.0028, 0.8359, 0.0147], ["C", 0.0014, 0.3347, 0.0138], ["Si", 0.1672, 0.6673, 0.0547], ["Si", 0.3344, 0.0004, 0.0543], ["Si", 0.1669, 0.1668, 0.0547], ["Si", 0.3328, 0.4997, 0.0552], ["Si", 0.5002, 0.8337, 0.0544], ["Si", 0.5004, 0.3328, 0.055], ["Si", 0.6678, 0.6675, 0.0552], ["Si", 0.8326, 0.0002, 0.054], ["Si", 0.6672, 0.167, 0.0541], ["Si", 0.8335, 0.5, 0.0544], ["Si", 0.0006, 0.8339, 0.0552], ["Si", 0.9996, 0.333, 0.0548], ["C", 0.1667, 0.5, 0.0685], ["C", 0.3333, 0.8333, 0.0685], ["C", 0.1667, 1.0, 0.0685], ["C", 0.3333, 0.3333, 0.0685], ["C", 0.5, 0.6667, 0.0685], ["C", 0.5, 0.1667, 0.0685], ["C", 0.6667, 0.5, 0.0685], ["C", 0.8333, 0.8333, 0.0685], ["C", 0.6667, 1.0, 0.0685], ["C", 0.8333, 0.3333, 0.0685], ["C", 0.0, 0.6667, 0.0685], ["C", 0.0, 0.1667, 0.0685], ["Si", 0.1667, 0.5, 0.1098], ["Si", 0.3333, 0.8333, 0.1098], ["Si", 0.1667, 1.0, 0.1098], ["Si", 0.3333, 0.3333, 0.1098], ["Si", 0.5, 0.6667, 0.1098], ["Si", 0.5, 0.1667, 0.1098], ["Si", 0.6667, 0.5, 0.1098], ["Si", 0.8333, 0.8333, 0.1098], ["Si", 0.6667, 1.0, 0.1098], ["Si", 0.8333, 0.3333, 0.1098], ["Si", 0.0, 0.6667, 0.1098], ["Si", 0.0, 0.1667, 0.1098], ["C", 0.1667, 0.6667, 0.1236], ["C", 0.3333, 0.0, 0.1236], ["C", 0.1667, 0.1667, 0.1236], ["C", 0.3333, 0.5, 0.1236], ["C", 0.5, 0.8333, 0.1236], ["C", 0.5, 0.3333, 0.1236], ["C", 0.6667, 0.6667, 0.1236], ["C", 0.8333, 0.0, 0.1236], ["C", 0.6667, 0.1667, 0.1236], ["C", 0.8333, 0.5, 0.1236], ["C", 0.0, 0.8333, 0.1236], ["C", 0.0, 0.3333, 0.1236], ["Si", 0.1667, 0.6667, 0.1647], ["Si", 0.3333, 0.0, 0.1647], ["Si", 0.1667, 0.1667, 0.1647], ["Si", 0.3333, 0.5, 0.1647], ["Si", 0.5, 0.8333, 0.1647], ["Si", 0.5, 0.3333, 0.1647], ["Si", 0.6667, 0.6667, 0.1647], ["Si", 0.8333, 0.0, 0.1647], ["Si", 0.6667, 0.1667, 0.1647], ["Si", 0.8333, 0.5, 0.1647], ["Si", 0.0, 0.8333, 0.1647], ["Si", 0.0, 0.3333, 0.1647], ["C", 1.0, 0.5, 0.1783], ["C", 0.1667, 0.8333, 0.1783], ["C", 0.0, 0.0, 0.1783], ["C", 0.1667, 0.3333, 0.1783], ["C", 0.3333, 0.6667, 0.1783], ["C", 0.3333, 0.1667, 0.1783], ["C", 0.5, 0.5, 0.1783], ["C", 0.6667, 0.8333, 0.1783], ["C", 0.5, 1.0, 0.1783], ["C", 0.6667, 0.3333, 0.1783], ["C", 0.8333, 0.6667, 0.1783], ["C", 0.8333, 0.1667, 0.1783], ["Si", 1.0, 0.5, 0.2196], ["Si", 0.1667, 0.8333, 0.2196], ["Si", 0.0, 0.0, 0.2196], ["Si", 0.1667, 0.3333, 0.2196], ["Si", 0.3333, 0.6667, 0.2196], ["Si", 0.3333, 0.1667, 0.2196], ["Si", 0.5, 0.5, 0.2196], ["Si", 0.6667, 0.8333, 0.2196], ["Si", 0.5, 1.0, 0.2196], ["Si", 0.6667, 0.3333, 0.2196], ["Si", 0.8333, 0.6667, 0.2196], ["Si", 0.8333, 0.1667, 0.2196], ["C", 0.1667, 0.6667, 0.2334], ["C", 0.3333, 0.0, 0.2334], ["C", 0.1667, 0.1667, 0.2334], ["C", 0.3333, 0.5, 0.2334], ["C", 0.5, 0.8333, 0.2334], ["C", 0.5, 0.3333, 0.2334], ["C", 0.6667, 0.6667, 0.2334], ["C", 0.8333, 0.0, 0.2334], ["C", 0.6667, 0.1667, 0.2334], ["C", 0.8333, 0.5, 0.2334], ["C", 0.0, 0.8333, 0.2334], ["C", 0.0, 0.3333, 0.2334], ["H", 0.1667, 0.6667, 0.2567], ["H", 0.3333, 0.0, 0.2567], ["H", 0.1667, 0.1667, 0.2567], ["H", 0.3333, 0.5, 0.2567], ["H", 0.5, 0.8333, 0.2567], ["H", 0.5, 0.3333, 0.2567], ["H", 0.6667, 0.6667, 0.2567], ["H", 0.8333, 0.0, 0.2567], ["H", 0.6667, 0.1667, 0.2567], ["H", 0.8333, 0.5, 0.2567], ["H", 0.0, 0.8333, 0.2567], ["H", 0.0, 0.3333, 0.2567], ["O", 0.6168, 0.8907, 0.7427], ["O", 0.0193, 0.4984, 0.9644], ["Ta", 0.4836, 0.6417, 0.9428], ["Ta", 0.006, 0.8338, 0.9408], ["Er", 0.7144, 0.9867, 0.6686], ["Er", 0.5295, 0.0333, 0.7287], ["O", 0.7081, 0.493, 0.8822], ["Er", 0.6362, 0.9452, 0.794], ["O", 0.5827, 0.9222, 0.8416], ["O", 0.0627, 0.3567, 0.7402], ["O", 0.5482, 0.1637, 0.821], ["Ta", 0.158, 0.0237, 0.658], ["O", 0.5599, 0.4198, 0.8018], ["O", 0.4135, 0.4622, 0.9183], ["O", 0.9939, 0.028, 0.8579], ["O", 0.8131, 0.1624, 0.6355], ["O", 0.2817, 0.8984, 0.8286], ["O", 0.8612, 0.7039, 0.8019], ["O", 0.8904, 0.0855, 0.7001], ["O", 0.0079, 0.9929, 0.9645], ["Ta", 0.9525, 0.8888, 0.826], ["O", 0.3377, 0.1743, 0.9645], ["O", 0.4115, 0.5358, 0.7385], ["O", 0.2337, 0.5547, 0.7833], ["O", 0.8438, 0.8263, 0.9135], ["O", 0.3309, 0.1548, 0.8615], ["O", 0.6527, 0.7318, 0.6984], ["O", 0.2776, 0.6417, 0.8388], ["O", 0.0275, 0.2008, 0.916], ["O", 0.3132, 0.1493, 0.6327], ["Er", 0.2071, 0.2317, 0.8351], ["O", 0.312, 0.6711, 0.6351], ["O", 0.4887, 0.8838, 0.6878], ["Er", 0.2458, 0.2392, 0.9336], ["O", 0.8536, 0.6934, 0.9649], ["O", 0.8441, 0.6721, 0.6321], ["Er", 0.6576, 0.1824, 0.9345], ["O", 0.9463, 0.7549, 0.8563], ["O", 0.5052, 0.5007, 0.6338], ["O", 0.2965, 0.9759, 0.6808], ["O", 0.3669, 0.8748, 0.8801], ["O", 0.5583, 0.7059, 0.7842], ["O", 0.6716, 0.1696, 0.6889], ["Ta", 0.9177, 0.6425, 0.762], ["O", 0.6715, 0.8249, 0.6354], ["Ta", 0.6526, 0.6212, 0.803], ["O", 0.7586, 0.471, 0.6826], ["O", 0.8222, 0.9267, 0.8077], ["O", 0.5215, 0.0077, 0.9626], ["O", 0.7534, 0.0159, 0.8983], ["O", 0.1834, 0.8526, 0.633], ["O", 0.0065, 0.6901, 0.914], ["O", 0.8627, 0.3569, 0.9138], ["O", 0.5042, 0.5125, 0.9674], ["O", 0.4586, 0.1915, 0.7586], ["Ta", 0.9071, 0.5974, 0.8804], ["O", 0.1609, 0.3357, 0.9641], ["O", 0.2898, 0.9281, 0.7341], ["Ta", 0.0676, 0.2476, 0.7059], ["O", 0.0283, 0.8488, 0.7454], ["O", 0.6431, 0.6693, 0.8405], ["Ta", 0.01, 0.3671, 0.9355], ["O", 0.0258, 0.8569, 0.6851], ["Ta", 0.4182, 0.0488, 0.854], ["Ta", 0.2374, 0.4147, 0.7608], ["O", 0.5733, 0.1094, 0.8847], ["Er", 0.5342, 0.5401, 0.8792], ["Ta", 0.7851, 0.3337, 0.6653], ["O", 0.0783, 0.6897, 0.7869], ["O", 0.4919, 0.9805, 0.6325], ["Ta", 0.6095, 0.2683, 0.7851], ["O", 0.1208, 0.012, 0.8062], ["O", 0.3411, 0.6538, 0.9637], ["Ta", 0.1633, 0.4777, 0.8637], ["O", 0.5258, 0.7303, 0.9013], ["O", 0.7869, 0.4428, 0.7724], ["O", 0.007, 0.9973, 0.6326], ["O", 0.0022, 0.519, 0.8599], ["O", 0.0571, 0.3053, 0.845], ["O", 0.1543, 0.8372, 0.9644], ["O", 0.6634, 0.333, 0.9636], ["Ta", 0.2554, 0.733, 0.8052], ["O", 0.2303, 0.4383, 0.6889], ["Ta", 0.5596, 0.9101, 0.8812], ["Ta", 0.1229, 0.8027, 0.7113], ["O", 0.185, 0.6875, 0.6823], ["Ta", 0.5974, 0.7068, 0.7371], ["Ta", 0.3485, 0.854, 0.6598], ["O", 0.9968, 0.6124, 0.7276], ["Ta", 0.9347, 0.0138, 0.8983], ["O", 0.7316, 0.6538, 0.7533], ["O", 0.1825, 0.2134, 0.7354], ["O", 0.1573, 0.4808, 0.9056], ["O", 0.6704, 0.1408, 0.7694], ["O", 0.9736, 0.3594, 0.6816], ["O", 0.3244, 0.4323, 0.8592], ["Er", 0.2161, 0.0691, 0.7614], ["O", 0.6695, 0.3234, 0.6325], ["O", 0.9832, 0.4838, 0.6347], ["O", 0.4105, 0.8569, 0.7833], ["O", 0.8479, 0.1986, 0.9616], ["Er", 0.6807, 0.6119, 0.6616], ["O", 0.1107, 0.0111, 0.9135], ["O", 0.2489, 0.2943, 0.7893], ["Ta", 0.1515, 0.4966, 0.66], ["O", 0.164, 0.3688, 0.6328], ["O", 0.16, 0.1647, 0.6807], ["O", 0.6398, 0.7993, 0.963]]}, "definitions": "The barrier for holes is the channel's valence edge less the insulator's, and that for electrons is the insulator's conduction edge less the channel's. By our own rule, the glass's valence edge passes over one filled level for every 20 anions, which in oxides usually puts it 0.2 to 0.7 eV under the highest, and with nitrogen can put it further. Its conduction edge passes over up to as many empty levels that are spread over fewer than ten atoms.", "run_times": ["r²SCAN and HSE06 on the channel's crystal in our DFT code (8 atoms): 8 s on 16 vCPUs (Intel Xeon).", "melt, quench and vibrations of the glass with PET-MAD, 6 runs (96 atoms): 1,854 to 4,961 s each on 4 vCPUs (AMD EPYC).", "r²SCAN relaxation of the glass in our DFT code, 6 runs (96 atoms): 198 to 1,386 s each on 16 vCPUs (Intel Xeon).", "levels of the glass in our DFT code, once with HSE06 and twice with dielectric-dependent PBE0, 6 runs (96 atoms): 283 to 347 s each on 16 vCPUs (AMD EPYC, Intel Xeon).", "melt and quench of the insulator on the channel with PET-MAD, 10 runs (276 atoms): 1,160 to 1,744 s each on 16 vCPUs (AMD EPYC, Intel Xeon).", "r²SCAN relaxation of the stack in our DFT code, 10 runs (372 atoms): 290 to 573 s each on 16 vCPUs (Intel Xeon)."]}